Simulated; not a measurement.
{"formula": "CeNi2Zn", "space_group": "P6_3/mmc", "property": "relaxed structure and formation energy", "method": {"name": "r²SCAN", "program": "dft", "known_error": "On alloys and other crystals with few anions or none in our tests, it missed measured formation enthalpies by 0.05 eV per atom and volumes by 1.5% on average. Its competing phases and elements may have used any of our builds. Put on one zero, their energies agreed within 0.13 meV per atom in nine of ten, but about one magnetic run in fifty ended in another state."}, "notes": ["A learned potential took the relaxation's first steps, and DFT finished it. No distortion of lower symmetry was looked for, except any that an order of spins or orbitals brings, so the crystal may be unstable against one.", "The hull is built from a list of measured and predicted phases of these elements, in the same method. Most of those were relaxed by a learned potential and then loosely by DFT, which in a few left the potential's cell as it was.", "In our tests the cohesive energies of 22 transition metals missed by 0.4 eV per atom on average, and a compound carries its elements' errors in proportion.", "The states at the Fermi level are averaged over about 0.1 eV.", "A label such as Ce1 counts that element's sites, in the structure's order.", "The formation energy is relative to fcc Ce, ferromagnetic fcc Ni and hcp Zn.", "r²SCAN leaves the 4f electron of trivalent Ce at the Fermi level, which can make an insulator a metal. A partly filled 4f shell has several states in r²SCAN, and a calculation can end in one that is up to 0.1 eV per atom above the lowest.", "r²SCAN can give a metal moments that are too large, or that the real one lacks, and can choose the wrong order.", "The moment on Ce is the spin alone, without the orbital moment, which opposes the spin and is usually larger."], "caution": "Some of these results are doubtful; see the notes after them.", "values": {"formation_energy_eV_per_atom": -0.326, "energy_above_hull_meV_per_atom": 46, "cohesive_energy_eV_per_atom": 4.01, "band_gap_eV": 0.0, "states_at_fermi_level_per_eV_per_atom": 1.07, "unenhanced_sommerfeld_coefficient_mJ_per_K2_per_mol_of_atoms": 2.51, "density_g_per_cm3": 8.72, "volume_Å3_per_atom": 15.37, "magnetic_order": "ferrimagnetic", "kind_of_order_is_decided_in_this_method": true, "net_moment_μB_per_formula_unit": 0.19, "dimensions_of_bonding": 3, "is_polar": false, "nearest_neighbours_Å": {"Ni–Zn": 2.49, "Ce–Ni": 2.86, "Ce–Zn": 2.97}, "neighbours": {"Ce1": "6 Zn at 2.97 Å, 2 Ce at 3.24 Å and 12 Ni at 3.26 Å", "Ce2": "9 Ni (6 at 2.86 and 3 at 3.16 Å), 3 Zn at 3.07 Å and 4 Ce (1 at 3.24 and 3 at 3.35 Å)", "Ni": "3 Zn (1 at 2.49, 1 at 2.50 and 1 at 2.51 Å), 4 Ni (2 at 2.55 and 2 at 2.59 Å) and 5 Ce (2 at 2.86, 1 at 3.16 and 2 at 3.26 Å) [icosahedron]", "Zn1": "6 Ni at 2.51 Å and 6 Ce at 3.07 Å [icosahedron]", "Zn2": "6 Ni at 2.50 Å, 3 Zn at 2.97 Å and 3 Ce at 2.97 Å", "Zn3": "6 Ni at 2.49 Å, 3 Ce at 2.97 Å and 3 Zn at 2.97 Å"}, "lowest_mixture_of_other_formulas": [{"formula": "CeNi4Zn", "space_group": "F-43m", "share_of_atoms": 0.5, "formation_energy_eV_per_atom": -0.351, "structure_is_by_analogy": true}, {"formula": "CeNiZn2", "space_group": "Cmcm", "share_of_atoms": 0.333, "formation_energy_eV_per_atom": -0.398, "structure_is_from": "Alexandria"}, {"formula": "CeNi", "space_group": "Fd-3m", "share_of_atoms": 0.167, "formation_energy_eV_per_atom": -0.386, "structure_is_from": "Alexandria"}], "energy_above_that_mixture_meV_per_atom": 46}, "measured": ["Measured at 293 K: a = 5.045 Å and c = 16.434 Å (Pavlyuk et al., Acta Crystallographica C, 1995; COD 2004238). The relaxed volume is 1.8% larger. In the measured cell, the relaxed fractional coordinates put every atom within 0.14 Å of its measured place. One Ce atom's 2 nearest Ce in the measured crystal lie at a mean of 3.45 Å, and in the relaxed one the same atoms lie at a mean of 3.24 Å. Either the calculation or the measurement may be at fault, since published coordinates are often much less sure than the cell.", "Measured: volume 15.09 Å³/atom (293 K, diffraction)."], "structure": {"cell": {"a": 5.147, "c": 16.073}, "sites": [["Ce", "2c", "1/3", "2/3", 0.25], ["Ce", "4f", "1/3", "2/3", 0.0482], ["Ni", "12k", 0.168, 0.336, 0.6255], ["Zn", "2a", 0, 0, 0], ["Zn", "2b", 0, 0, 0.25], ["Zn", "2d", "1/3", "2/3", 0.75]], "relaxed_in": "r²SCAN", "before_relaxation": {"source": "a measured one from the Crystallography Open Database", "space_group": "P6_3/mmc", "cell": {"a": 5.045, "c": 16.434}, "sites": [["Ce", "2c", "1/3", "2/3", 0.25], ["Ce", "4f", "1/3", "2/3", 0.0398], ["Ni", "12k", 0.1674, 0.3348, 0.6257], ["Zn", "2a", 0, 0, 0], ["Zn", "2b", 0, 0, 0.25], ["Zn", "2d", "1/3", "2/3", 0.75]]}}, "notes_on_the_results": {"notes": ["Another structure of this formula, one from Alexandria in space group Pnma, is level with the crystal, and its volume is about 3% larger.", "The relaxed crystal is itself among the listed phases, one from the Materials Project, and the Materials Project or the COD lists a sample in its space group.", "Relaxing the crystal in its magnetic order failed or led to another order, so its structure is not its own minimum.", "A distortion to a lower symmetry shifts atoms by up to 0.01 Å, which is averaged out in the structure that is given."]}, "run_times": {"relaxation_and_ground_state": ["The learned potential PET-OMat, first guess at the structure, which DFT may not use (24 atoms): 8 s on 4 vCPUs (Intel Xeon).", "r²SCAN single point, 22 runs (spin-polarised): from 70 s (24 atoms, 50 k-points) to 61 min (48 atoms, 112 k-points) on 16 vCPUs, summing to 3.2 h.", "r²SCAN single point, 7 runs (spin-polarised): from 4.2 min (48 atoms, 72 k-points, light settings) to 5.0 h (48 atoms, 112 k-points) on 32 vCPUs, summing to 8.2 h.", "r²SCAN relaxation (24 atoms, 147 k-points, spin-polarised, 5 steps): 29 s on one H100 GPU.", "r²SCAN relaxation, 3 runs (48 atoms, spin-polarised): from 14 min (60 k-points, 7 steps) to 52 min (60 k-points, 4 steps) on 16 vCPUs (AMD EPYC), summing to 99 min.", "r²SCAN single point (24 atoms, 147 k-points, light settings): 20 s on 4 vCPUs (AMD EPYC).", "r²SCAN single point, with its SCF unconverged, 4 runs (48 atoms, spin-polarised): from 14 min (72 k-points, light settings) to 81 min (112 k-points) on 16 vCPUs (AMD EPYC), summing to 2.8 h.", "r²SCAN relaxation (48 atoms, 112 k-points, spin-polarised, 17 steps): 48 min on 16 vCPUs (Intel Xeon).", "r²SCAN relaxation, with its SCF unconverged (48 atoms, 112 k-points, spin-polarised): 79 min on 16 vCPUs (AMD EPYC).", "r²SCAN relaxation, out of memory (48 atoms, 112 k-points, spin-polarised): 6 s on 32 vCPUs (AMD EPYC).", "r²SCAN relaxation, unfinished (48 atoms, 112 k-points, spin-polarised): 5.0 h on 16 vCPUs (Intel Xeon).", "r²SCAN single point with band energies (24 atoms, 240 k-points, bands at 173 k-points, spin-polarised): 46 min on 16 vCPUs (Intel Xeon).", "Together these used 512 vCPU-hours and 29 s of an H100."]}}